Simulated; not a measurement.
{"formula": "Hf2Cr4Ge3C3", "space_group": "C2/c", "property": "relaxed structure and formation energy", "method": {"name": "r²SCAN", "program": "dft", "known_error": "On magnetic metals in our tests, it missed measured formation enthalpies by 0.08 eV per atom and volumes by 2% on average. Its competing phases and elements may have used any of our builds. Put on one zero, their energies agreed within 0.13 meV per atom in nine of ten, but about one magnetic run in fifty ended in another state."}, "notes": ["A learned potential took the relaxation's first steps, and DFT finished it. No distortion of lower symmetry was looked for, except any that an order of spins or orbitals brings, so the crystal may be unstable against one.", "The values with spin–orbit coupling rest on a further run, with no atom moved and the spins started along c. All the others leave it out.", "The hull is built from a list of measured and predicted phases of these elements, in the same method. Most of those were relaxed by a learned potential and then loosely by DFT, which in a few left the potential's cell as it was.", "In our tests the cohesive energies of 22 transition metals missed by 0.4 eV per atom on average, and a compound carries its elements' errors in proportion.", "The states at the Fermi level are averaged over about 0.1 eV.", "A label such as Cr1 counts that element's sites, in the structure's order.", "Our list of phases has no other structure of this formula, so none was compared.", "r²SCAN puts the magnetic metals Cr, Fe and Co too low in energy beside many of their compounds, so one that has been made can seem unstable, most of all where that element is among its competing phases. In our tests, the formation energies of CoSb, Co₂P, Zr₂Co, HfCo₂, FeGe, FeSi and Cr₃Si lay about 0.1 to 0.2 eV per atom above measured ones, but those of Pt's alloys with Cr or Fe (CrPt₃, FePt, FePt₃ and Fe₃Pt) lay about as far below.", "r²SCAN can give a metal moments that are too large, or that the real one lacks, and can choose the wrong order."], "structure": {"cell": {"a": 9.219, "b": 5.32, "c": 12.874, "beta": 103.79}, "sites": [["Hf", "8f", 0.0464, 0.0818, 0.8933], ["Cr", "8f", 0.1107, 0.4141, 0.0819], ["Cr", "8f", 0.2239, 0.4181, 0.4181], ["Ge", "4e", 0, 0.5113, 0.25], ["Ge", "8f", 0.2028, 0.1187, 0.2498], ["C", "4c", 0.25, 0.25, 0], ["C", "8f", 0.0854, 0.2561, 0.5]], "relaxed_in": "r²SCAN", "before_relaxation": {"source": "a calculated one from the Open Quantum Materials Database", "space_group": "C2/c", "cell": {"a": 9.14, "b": 5.287, "c": 12.769, "beta": 103.26}, "sites": [["Hf", "8f", 0.0476, 0.0823, 0.8918], ["Cr", "8f", 0.1074, 0.4119, 0.078], ["Cr", "8f", 0.2276, 0.4189, 0.4221], ["Ge", "4e", 0, 0.5029, 0.25], ["Ge", "8f", 0.2061, 0.1221, 0.2481], ["C", "4c", 0.25, 0.25, 0], ["C", "8f", 0.0864, 0.2584, 0.5002]]}}, "values": {"formation_energy_eV_per_atom": -0.333, "energy_above_hull_meV_per_atom": 47, "cohesive_energy_eV_per_atom": 5.43, "band_gap_eV": 0.0, "states_at_fermi_level_per_eV_per_atom": 0.47, "unenhanced_sommerfeld_coefficient_mJ_per_K2_per_mol_of_atoms": 1.1, "density_g_per_cm3": 8.87, "volume_Å3_per_atom": 12.78, "magnetic_order": "antiferromagnetic", "kind_of_order_is_decided_in_this_method": true, "net_moment_μB_per_formula_unit": 0.0, "formation_energy_with_spin_orbit_eV_per_atom": -0.333, "band_gap_with_spin_orbit_eV": 0.0, "states_at_fermi_level_with_spin_orbit_per_eV_per_atom": 0.46, "dimensions_of_bonding": 3, "is_polar": false, "nearest_neighbours_Å": {"Cr–C": 2.03, "Hf–C": 2.23, "Cr–Ge": 2.64}, "neighbours": {"Hf": "3 C (1 at 2.23 and 2 at 2.24 Å), 3 Ge (1 at 2.79 and 2 at 2.81 Å), 8 Cr at 2.95 to 3.10 Å and 1 Hf at 3.19 Å", "Cr1 and Cr2": "3 C at 2.03 to 2.04 Å, 3 Ge at 2.64 to 2.66 Å, 5 Cr (2 at 2.72 and 3 at 3.05 to 3.08 Å) and 4 Hf at 2.95 to 3.10 Å", "Ge1 and Ge2": "4 Cr at 2.64 to 2.66 Å, 4 Ge at 2.80 Å and 2 Hf at 2.79 to 2.81 Å", "C1 and C2": "4 Cr at 2.03 to 2.04 Å and 2 Hf at 2.23 to 2.24 Å [CCr₄Hf₂ octahedron, angles 83 to 98°]"}, "lowest_mixture_of_other_formulas": [{"formula": "Cr3GeC", "space_group": "Cmcm", "share_of_atoms": 0.417, "formation_energy_eV_per_atom": -0.04, "structure_is_from": "the Materials Project"}, {"formula": "HfC", "space_group": "Fm-3m", "share_of_atoms": 0.333, "formation_energy_eV_per_atom": -1.086, "structure_is_from": "the Materials Project"}, {"formula": "Cr5Ge3", "space_group": "I4/mcm", "share_of_atoms": 0.133, "formation_energy_eV_per_atom": -0.012, "structure_is_from": "the Materials Project"}, {"formula": "Ge", "share_of_atoms": 0.117}], "energy_above_that_mixture_meV_per_atom": 47}, "notes_on_the_results": {"notes": ["Through its 3 C, Hf shares edges with 1 Hf and 2 Cr, and corners with 1 Hf (Hf–C–Hf 180°) and 8 Cr. Through its 3 C, each Cr shares edges with 1 Hf and 2 Cr, and corners with 4 Hf and 5 Cr (Cr–C–Cr 97 to 180°). That count leaves out Ge.", "The formation energy is relative to hcp Hf, antiferromagnetic bcc Cr, diamond Ge and graphite."]}, "run_times": {"relaxation_and_ground_state": ["The learned potential PET-OMat, first guess at the structure, which DFT may not use (24 atoms): 8 s on 4 vCPUs (Intel Xeon).", "r²SCAN single point (24 atoms, 36 k-points, spin-polarised): 91 s on 4 vCPUs (Intel Xeon).", "r²SCAN single point, 62 runs: from 12 s (24 atoms, 120 k-points, light settings) to 3.8 min (24 atoms, 120 k-points, spin-polarised, light settings) on 16 vCPUs, summing to 71 min.", "r²SCAN relaxation, 5 runs (24 atoms): from 39 s (120 k-points, 7 steps) to 4.2 min (144 k-points, spin-polarised, 18 steps) on 16 vCPUs (Intel Xeon), summing to 13 min.", "r²SCAN single point with band energies (24 atoms, 288 k-points, bands at 234 k-points, spin-polarised): 5.2 min on 16 vCPUs (Intel Xeon).", "r²SCAN single point with density of states (24 atoms, 72 k-points, 576-point k-mesh for the density of states, spin-polarised): 2.6 min on 16 vCPUs (Intel Xeon).", "r²SCAN+SOC single point with density of states (24 atoms, 72 k-points, 576-point k-mesh for the density of states): 5.7 min on 16 vCPUs (Intel Xeon).", "Together these used 26 vCPU-hours."]}}